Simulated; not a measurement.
{"formula": "Au4GaSn5", "space_group": "Immm", "property": "Mössbauer parameters", "of": {"nucleus": "119Sn"}, "method": {"name": "r²SCAN", "program": "dft", "known_error": "In our tests its isomer shifts missed 27 measured ones by 0.12 mm/s on average, and its splittings were typically a quarter off, and too large for tin(II)."}, "notes": ["The parameters are for atoms at rest. Velocities are for the γ ray of 23.87 keV. The splitting has the sign of eQVzz, for the excited level's tabulated quadrupole moment Q of −132 mb (Stone, IAEA, INDC(NDS)-0833, 2021). A site's number counts its element's sites in the structure's order.", "The isomer shift is against CaSnO₃ or SnO₂, from the density at the nucleus by a straight line that is fitted to the measured shifts of 27 sites. How well it ranks similar crystals hasn't been tested.", "Spin–orbit coupling is left out, which can move the gradients at and beside Au and Sn. In our tests it moved some heavy elements' by next to nothing, and Bi's in Bi₂Se₃ by over half."], "structure": {"cell": {"a": 4.289, "b": 7.246, "c": 15.924}, "sites": [["Au", "4g", 0, 0.2146, 0], ["Au", "4i", 0, 0, 0.2943], ["Ga", "2b", 0, 0.5, 0.5], ["Sn", "2c", 0.5, 0.5, 0], ["Sn", "8l", 0, 0.2715, 0.1693]], "relaxed_in": "r²SCAN", "starting_structure": "a calculated one from the Alexandria database"}, "values": {"sites": {"Sn1": {"isomer_shift_mm_per_s": 2.9, "quadrupole_splitting_mm_per_s": -1.23, "Vzz_1e21_V_per_m2": 14.7, "asymmetry": 0.2, "Vzz_axis": "along c (towards a neighbouring Au)"}, "Sn2": {"isomer_shift_mm_per_s": 2.31, "quadrupole_splitting_mm_per_s": 0.22, "Vzz_1e21_V_per_m2": -2.68, "asymmetry": 0.02, "Vzz_axis": "at 18° to its shortest bond (to Au)"}}, "mean_isomer_shift_mm_per_s": 2.43}, "ground_state": {"method": "r²SCAN", "program": "dft", "energy_above_hull_meV_per_atom": 73, "magnetic_order": "none"}, "notes_on_the_results": {"notes": ["At Sn2, a coarser mesh of k-points changes the quadrupole splitting by 0.01 mm/s.", "By Löwdin's projections, Sn1's valence shell holds 1.79 s and 2.34 p electrons, of which the p orbital along the axis of Vzz holds 0.67 electrons, and the two across it 0.84 each on average; Sn2's valence shell holds 1.65 s and 2.58 p electrons, of which the p orbital along the axis of Vzz holds 0.88 electrons, and the two across it 0.85 each on average. These counts move charge from anions to cations, so they compare only between sites with like neighbours, and to about 0.03 electron. In our tests an imbalance of under 0.2 electron followed the gradient poorly. In a few test crystals an s electron was worth about +3.6 mm/s of shift, and a p electron −0.4."]}, "run_times": {"this_property": ["r²SCAN single point with electric field gradients, 2 runs (10 atoms): 19 s (800 k-points) and 29 s (1,620 k-points) on 16 vCPUs (AMD EPYC).", "r²SCAN single point (10 atoms, 432 k-points): 40 s on 4 vCPUs (AMD EPYC).", "Together these used 15 vCPU-minutes."]}}